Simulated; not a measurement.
{"material": "amorphous SiO₂/largely crystalline HfO₂ with an oxide layer of 50% Nb and 50% Sn", "family": "dipole layers between amorphous silica and largely crystalline hafnia", "design": {"dopant": "Sn", "codopant": "Nb", "share": 50}, "added_cations_1e14_per_cm2": {"Nb": 3.63, "Sn": 3.63}, "method": "Learned potentials made this structure. NEP89 quenched the two films, and PET-MAD relaxed them, and then, with every mass set to 25 u, melted the middle of the stack at 5000 K, held it at 3200 K for 4.5 ps, cooled it to 1400 K in 9 ps and then to 100 K, and relaxed it. r²SCAN at 500 eV (PAW, Γ point, dipole correction) then relaxed it for up to 12 steps, towards 0.12 eV/Å. Atoms tagged 0 stayed where the potentials put them, and those tagged 2 moved as one body. The undoped stacks' and crystalline oxides' values were calculated beforehand in the DFT code, with the same PAW files. A threshold shift is the vacuum step of a blank, which is the same stack with a layer of HfO₂, less this stack's.", "check_against_measurements": "This method missed its check: for six elements, differences between mean shifts were 0.32 V off, where 0.25 was allowed and predicting no change gives 0.44. That supports a large change's direction, and not its size. The other quantities are unchecked. No measured shift was compared for Nb. No measured shift was compared for Sn.", "limits": "There is no silicon channel, gate metal or fixed charge, and the layer was put at the interface by hand. The potentials have no explicit long-range electrostatics. PET-MAD's energies favour large dipoles more than r²SCAN's do, so it probably exaggerates differences between layers. The slab's free faces can set its gap. The melt's height is fixed by an assumed volume for each oxide, which the added thickness mostly repeats.", "note": "This is one small glass. Its step scatters from glass to glass by 0.6 to 1.2 V, depending on the layer, so only the mean of many is a prediction. A state's shares are as the DFT code divides it among the atoms, and another division would give other shares.", "zero_of_the_shifts": "The blank only adds HfO₂ to HfO₂, which should shift nothing, yet its vacuum step lies 0.26 ± 0.05 V from that of the stack with no layer, for an unknown cause. So the zero of these shifts is unsure by about that much, and those from the blank were mostly more negative than the measured ones. This layer's mean shift is negative from the blank and positive from the stack with no layer, so the calculation doesn't show which way it moves a threshold.", "threshold_shift_of_all_cells_V": {"mean": -0.095, "standard_error": 0.073, "cells": 119, "mean_from_the_stack_with_no_layer": 0.182}, "r2SCAN": {"vacuum_step_hafnia_less_silica_eV": -1.052, "slab_gap_eV": 2.398, "highest_filled_state_shares": {"Si": 0.0, "O": 0.96, "Hf": 0.01, "Nb": 0.0, "Sn": 0.03}, "lowest_empty_state_shares": {"Si": 0.0, "O": 0.49, "Hf": 0.03, "Nb": 0.1, "Sn": 0.38}, "threshold_shift_V": -0.88, "largest_force_left_eV_per_angstrom": 0.658, "dopants": {"Nb": {"effective_coordination_number": 4.62, "oxygen_bond_angstrom": 1.913, "share_of_its_oxygens_on_Si": 0.19, "share_of_its_oxygens_on_Hf": 0.31}, "Sn": {"effective_coordination_number": 5.0, "oxygen_bond_angstrom": 2.032, "share_of_its_oxygens_on_Si": 0.11, "share_of_its_oxygens_on_Hf": 0.58}}, "Si_O_Si_bridges": 44, "oxygens_on_one_Si": 8, "O_O_bonds": 0}, "structure_from_the_learned_potentials": {"cell_angstrom": [10.5, 10.5, 30.0], "elements": "Si O O O O Si Si O O O Si O Si O O Si Si O Si Si O O O O O O O Si O O Si O O O O O O O Si O Si Si O O Si O Si O O O O Si O O O O Si O O O Si O O Si O O Si O O Si Si Si O Hf Hf O O O O O O O O Hf O Hf O O O O O Hf O Hf O Hf O O O O O Hf Hf O O Hf Hf O O O O O Hf Hf O O O O Hf Hf O O O O Hf Hf O O O O Hf Hf O O Hf Hf O Hf Hf O O O Hf O O Nb O O O O O Nb O O O O O Sn O O O Sn O Nb Nb Sn Sn O O O", "tags": "00000101101101110010101010110010110000110110010101101101111000011010010022122212111111222121212112212111221211122211112212211211122222211221221111111111111111111111111111", "positions_angstrom": [[2.89, 8.423, 5.993], [7.888, 6.806, 6.341], [8.286, 2.009, 7.319], [9.665, 8.575, 5.845], [4.387, 8.602, 5.418], [4.967, 2.697, 15.641], [6.776, 9.222, 8.874], [4.089, 3.08, 10.147], [0.013, 4.626, 12.707], [8.072, 8.752, 8.01], [0.088, 9.581, 12.413], [0.138, 5.954, 10.453], [1.938, 3.24, 7.06], [7.462, 10.479, 9.74], [8.302, 6.054, 13.042], [9.065, 5.808, 10.103], [1.843, 8.073, 8.534], [3.144, 2.26, 6.58], [8.171, 7.471, 12.231], [1.388, 6.0, 6.535], [6.404, 2.101, 10.691], [4.971, 0.527, 5.828], [1.702, 9.151, 12.537], [1.742, 9.541, 5.636], [8.51, 4.552, 10.977], [8.966, 5.626, 8.529], [8.289, 7.134, 10.624], [8.865, 4.572, 12.589], [0.643, 9.047, 7.993], [0.4, 2.81, 6.756], [0.051, 1.248, 10.384], [2.182, 4.626, 6.297], [4.064, 7.777, 11.848], [8.364, 3.257, 13.366], [7.006, 9.18, 5.583], [5.868, 2.868, 6.272], [1.496, 6.551, 8.066], [10.315, 5.756, 6.237], [2.464, 7.94, 11.692], [5.89, 8.517, 10.057], [8.16, 8.385, 6.416], [7.665, 1.106, 10.918], [3.622, 3.597, 15.579], [10.125, 0.452, 6.365], [8.85, 5.644, 6.906], [1.505, 1.953, 10.673], [0.329, 9.528, 6.455], [2.118, 8.165, 10.107], [4.987, 1.571, 8.331], [9.135, 1.885, 10.874], [1.788, 6.625, 12.33], [9.874, 1.693, 7.337], [0.052, 10.226, 10.922], [4.841, 10.138, 12.12], [2.157, 7.042, 5.558], [6.722, 8.168, 12.476], [5.411, 8.708, 11.628], [2.166, 4.406, 11.138], [9.49, 8.39, 12.57], [5.635, 9.435, 7.748], [4.702, 1.822, 6.739], [6.578, 3.609, 8.634], [3.113, 8.473, 7.61], [1.017, 5.379, 11.685], [5.042, 1.759, 14.298], [1.97, 3.516, 8.645], [2.46, 3.191, 10.148], [10.328, 1.296, 8.822], [8.047, 4.34, 6.442], [5.51, 2.628, 9.47], [7.188, 3.207, 7.164], [5.518, 9.542, 6.134], [3.498, 2.097, 22.755], [10.497, 0.627, 24.148], [1.758, 7.525, 19.098], [6.993, 2.097, 22.759], [5.242, 4.584, 24.525], [5.248, 7.026, 24.575], [5.549, 6.204, 17.044], [5.249, 9.834, 24.521], [6.322, 3.566, 15.714], [5.303, 3.458, 20.898], [8.725, 8.709, 20.935], [3.588, 10.0, 20.482], [10.423, 8.74, 19.013], [10.451, 4.722, 20.427], [10.494, 4.625, 22.568], [10.492, 7.348, 22.762], [0.002, 9.876, 22.563], [5.213, 0.816, 20.683], [1.75, 9.831, 24.519], [3.811, 10.111, 17.098], [3.494, 4.626, 22.569], [3.483, 4.886, 20.375], [10.495, 2.1, 22.761], [7.084, 4.65, 20.381], [3.348, 6.303, 18.826], [3.495, 7.346, 22.765], [8.743, 4.584, 24.523], [0.266, 3.48, 18.853], [6.999, 7.344, 22.756], [1.808, 2.128, 19.268], [8.752, 7.471, 19.292], [1.718, 0.682, 20.706], [1.749, 1.773, 24.571], [3.498, 0.627, 24.146], [5.185, 2.146, 19.104], [8.741, 7.029, 24.582], [8.935, 6.069, 20.712], [0.131, 0.966, 18.734], [8.738, 3.531, 20.929], [3.501, 9.871, 22.564], [6.996, 5.878, 24.152], [8.744, 3.214, 23.05], [6.447, 0.423, 18.61], [3.413, 0.786, 18.788], [1.993, 8.596, 20.776], [1.605, 5.934, 20.505], [6.994, 0.629, 24.15], [8.745, 8.464, 23.047], [8.398, 6.071, 15.988], [1.743, 4.581, 24.523], [8.749, 9.837, 24.515], [5.196, 8.771, 21.043], [3.703, 0.588, 13.57], [1.744, 8.462, 23.047], [8.417, 1.329, 17.4], [4.102, 8.823, 18.777], [3.504, 3.382, 19.013], [5.243, 1.778, 24.578], [5.244, 3.217, 23.05], [5.248, 8.462, 23.048], [1.739, 7.023, 24.577], [6.996, 9.874, 22.567], [10.49, 5.877, 24.153], [6.886, 10.007, 20.462], [1.749, 3.431, 20.935], [1.746, 3.215, 23.048], [3.492, 5.876, 24.155], [10.477, 6.255, 18.412], [8.743, 1.777, 24.577], [6.996, 4.622, 22.568], [10.29, 10.288, 20.407], [5.353, 5.928, 20.35], [3.232, 10.173, 15.19], [8.737, 1.408, 13.968], [10.206, 0.236, 13.474], [5.608, 9.402, 16.53], [6.903, 8.362, 19.143], [2.215, 1.908, 13.621], [0.27, 7.471, 15.954], [9.912, 2.34, 17.341], [2.075, 8.94, 17.484], [8.488, 8.952, 17.19], [1.47, 2.101, 17.014], [7.701, 0.516, 15.163], [8.55, 0.653, 20.501], [1.782, 2.947, 15.237], [8.996, 3.987, 17.151], [4.872, 1.642, 16.922], [10.035, 2.136, 15.297], [7.033, 4.861, 17.014], [7.581, 5.853, 18.729], [10.151, 5.832, 16.48], [7.227, 10.242, 16.974], [5.277, 7.158, 18.731], [0.235, 9.454, 16.65], [7.699, 0.635, 12.46], [6.571, 3.544, 18.663], [0.805, 4.639, 15.604]]}, "structure_after_r2SCAN": {"cell_angstrom": [10.5, 10.5, 30.0], "elements": "Si O O O O Si Si O O O Si O Si O O Si Si O Si Si O O O O O O O Si O O Si O O O O O O O Si O Si Si O O Si O Si O O O O Si O O O O Si O O O Si O O Si O O Si O O Si Si Si O Hf Hf O O O O O O O O Hf O Hf O O O O O Hf O Hf O Hf O O O O O Hf Hf O O Hf Hf O O O O O Hf Hf O O O O Hf Hf O O O O Hf Hf O O O O Hf Hf O O Hf Hf O Hf Hf O O O Hf O O Nb O O O O O Nb O O O O O Sn O O O Sn O Nb Nb Sn Sn O O O", "tags": "00000101101101110010101010110010110000110110010101101101111000011010010022122212111111222121212112212111221211122211112212211211122222211221221111111111111111111111111111", "positions_angstrom": [[2.89, 8.423, 5.993], [7.888, 6.806, 6.341], [8.286, 2.009, 7.319], [9.665, 8.575, 5.845], [4.387, 8.602, 5.418], [5.276, 2.674, 15.587], [6.776, 9.222, 8.874], [4.114, 3.056, 10.154], [0.086, 4.643, 12.702], [8.072, 8.752, 8.01], [0.161, 9.534, 12.366], [0.186, 5.982, 10.447], [1.938, 3.24, 7.06], [7.48, 10.464, 9.751], [8.354, 6.045, 13.041], [9.115, 5.814, 10.091], [1.843, 8.073, 8.534], [3.144, 2.26, 6.58], [8.219, 7.463, 12.225], [1.388, 6.0, 6.535], [6.449, 2.093, 10.684], [4.971, 0.527, 5.828], [1.755, 9.115, 12.518], [1.742, 9.541, 5.636], [8.596, 4.54, 10.965], [8.966, 5.626, 8.529], [8.324, 7.123, 10.627], [8.947, 4.594, 12.564], [0.643, 9.047, 7.993], [0.4, 2.81, 6.756], [0.097, 1.202, 10.368], [2.182, 4.626, 6.297], [4.12, 7.786, 11.854], [8.486, 3.27, 13.361], [7.006, 9.18, 5.583], [5.868, 2.868, 6.272], [1.496, 6.551, 8.066], [10.315, 5.756, 6.237], [2.524, 7.913, 11.68], [5.927, 8.478, 10.048], [8.16, 8.385, 6.416], [7.697, 1.087, 10.91], [3.903, 3.538, 15.635], [10.125, 0.452, 6.365], [8.85, 5.644, 6.906], [1.544, 1.91, 10.66], [0.329, 9.528, 6.455], [2.159, 8.136, 10.105], [4.987, 1.571, 8.331], [9.198, 1.835, 10.936], [1.873, 6.594, 12.345], [9.874, 1.693, 7.337], [0.102, 10.17, 10.875], [4.956, 10.153, 12.056], [2.157, 7.042, 5.558], [6.776, 8.16, 12.478], [5.474, 8.687, 11.612], [2.198, 4.379, 11.123], [9.549, 8.364, 12.565], [5.635, 9.435, 7.748], [4.702, 1.822, 6.739], [6.578, 3.609, 8.634], [3.113, 8.473, 7.61], [1.08, 5.385, 11.654], [5.302, 1.802, 14.202], [1.97, 3.516, 8.645], [2.484, 3.161, 10.133], [10.328, 1.296, 8.822], [8.047, 4.34, 6.442], [5.532, 2.617, 9.468], [7.188, 3.207, 7.164], [5.518, 9.542, 6.134], [3.868, 1.886, 22.696], [10.867, 0.416, 24.089], [2.156, 7.26, 19.106], [7.364, 1.886, 22.7], [5.613, 4.373, 24.465], [5.619, 6.814, 24.516], [5.911, 6.221, 17.104], [5.62, 9.623, 24.462], [6.603, 3.584, 15.663], [5.64, 3.27, 20.821], [9.108, 8.542, 20.894], [3.965, 9.844, 20.409], [10.778, 8.508, 19.02], [10.792, 4.425, 20.451], [10.865, 4.414, 22.508], [10.862, 7.137, 22.703], [0.373, 9.665, 22.504], [5.573, 0.625, 20.631], [2.12, 9.62, 24.46], [4.208, 10.04, 17.001], [3.865, 4.414, 22.51], [3.861, 4.682, 20.36], [10.866, 1.888, 22.702], [7.418, 4.436, 20.353], [3.795, 6.173, 18.877], [3.866, 7.135, 22.706], [9.114, 4.373, 24.464], [0.464, 3.133, 18.88], [7.37, 7.133, 22.697], [2.166, 1.992, 19.09], [9.141, 7.195, 19.352], [1.994, 0.522, 20.496], [2.12, 1.562, 24.512], [3.868, 0.416, 24.087], [5.539, 2.019, 19.06], [9.112, 6.818, 24.523], [9.344, 5.864, 20.729], [0.493, 0.525, 18.283], [9.072, 3.326, 20.872], [3.872, 9.66, 22.505], [7.366, 5.667, 24.092], [9.114, 3.003, 22.991], [6.822, 0.344, 18.584], [3.796, 0.67, 18.697], [2.38, 8.407, 20.703], [1.922, 5.732, 20.398], [7.365, 0.418, 24.091], [9.115, 8.253, 22.988], [8.655, 6.149, 15.965], [2.113, 4.37, 24.464], [9.12, 9.626, 24.456], [5.58, 8.548, 20.899], [3.935, 0.646, 13.512], [2.115, 8.251, 22.988], [8.639, 1.472, 17.333], [4.488, 8.722, 18.67], [3.832, 3.237, 18.939], [5.614, 1.566, 24.518], [5.615, 3.005, 22.99], [5.619, 8.251, 22.989], [2.11, 6.812, 24.518], [7.366, 9.663, 22.507], [10.861, 5.666, 24.094], [7.283, 9.865, 20.414], [2.12, 3.24, 20.836], [2.117, 3.004, 22.988], [3.863, 5.665, 24.096], [10.829, 6.149, 18.246], [9.114, 1.566, 24.518], [7.367, 4.411, 22.509], [10.653, 10.089, 20.415], [5.742, 5.754, 20.377], [3.515, 10.247, 15.166], [8.878, 1.428, 13.826], [10.315, 0.206, 13.428], [6.022, 9.401, 16.423], [7.4, 8.274, 19.007], [2.462, 1.979, 13.526], [0.495, 7.673, 15.959], [10.174, 2.39, 17.161], [2.429, 8.903, 17.453], [9.011, 9.228, 16.948], [1.769, 2.165, 16.926], [7.858, 0.655, 15.113], [8.978, 0.507, 20.389], [2.061, 3.004, 15.142], [9.369, 4.076, 17.012], [5.299, 1.552, 16.835], [10.319, 2.115, 15.202], [7.332, 4.848, 16.975], [7.934, 5.686, 18.75], [10.433, 5.925, 16.332], [7.55, 10.356, 16.884], [5.7, 7.092, 18.849], [0.522, 9.34, 17.119], [7.745, 0.612, 12.463], [6.886, 3.433, 18.577], [1.114, 4.732, 15.469]]}, "run_times": ["melt and quench of 2 cells with the learned potential PET-MAD, 64 runs (170 atoms): 2,131 to 8,545 s each on 4 vCPUs (AMD EPYC, Intel Xeon).", "r²SCAN relaxation, 128 runs (170 atoms): 104 to 881 s each on 16 vCPUs (AMD EPYC, Intel Xeon).", "HSE06 single point, 3 runs (170 atoms): 659 to 1,040 s each on 16 vCPUs (AMD EPYC, Intel Xeon)."]}